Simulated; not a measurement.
{"fragment": "CH3CHNCH3", "formula": "C3H7N", "face": "NiSi(111)", "about": "Part of a network of reactions for the thermal atomic layer deposition of NiSi on itself. The slab was cut from the crystal at rev-vdW-DF2's lattice (a = 5.156, b = 3.364, c = 5.600 Å), and is 8.2 Å thick, with its lowest 57% of atoms held and Ni and Si outermost. In rev-vdW-DF2 it had the lowest surface energy, by only 1 to 3%, of 39 endings of 9 low-index faces that aren't polar, each in its smallest cell, at chemical potentials midway between those of the film's equilibria with its two neighbouring solids. In rev-vdW-DF2's tests of this slab with Cl, CO and an adatom, a finer k-mesh than the energies' moved an energy of adsorption by up to 0.01 eV (0.8%), a wider cell (where the site was the same) by 0.009 eV (0.7%), and more held layers by 0.03 eV (2.3%), where the percentages are of those energies' mean size.", "method": "Plane-wave PAW DFT. rev-vdW-DF2 made the structures and vibrations, from starts that learned potentials proposed, and r²SCAN+rVV10, optB88-vdW and RPBE are single points on those structures. optB88-vdW is close kin to rev-vdW-DF2, so their agreement shows little, and RPBE has no dispersion, so it binds large fragments too weakly. A star marks what is adsorbed. Each fragment is alone in its cell on a clean face, where a film that grows is crowded and rough. Energies are electronic, with no zero-point energy unless they say so. The slab is Ni42Si48, with its lowest 51 atoms held, in a cell of 1.16 nm² by 25 Å, with a dipole correction. Its k-mesh is 2×2 shifted for structures and 3×3 shifted for energies, which are extrapolated from a Gaussian smearing of 0.2 eV. Each energy had a search for lower electronic states. rev-vdW-DF2's also tested for a magnet, and the other methods have spin only where it found one. Free molecules and solids were relaxed in rev-vdW-DF2 too, in cells and meshes of their own, and each method has one cutoff for them and the slab. Atoms count as bonded within 1.22 times the sum of their covalent radii plus 0.1 Å, and hollows of different stacking aren't told apart. Wavenumbers are with the slab held still, so by the reduced mass the stretch of a bond to one of its atoms is too low, by up to about half where that atom is much the lighter.", "search": "The learned potential PET-MAD relaxed 112 starts, which were made by docking it at random sites. It then tried 64 changes to the lowest. Another learned potential relaxed 144 more starts. DFT relaxed 4 of the proposed structures.", "known_errors": ["Against 9 binding energies of H, O and small molecules on Ru, Rh and Ir, derived from measurements, the mean absolute error was 0.33 eV (29% of the mean size) in rev-vdW-DF2, 0.49 (43%) in r²SCAN+rVV10, 0.33 (29%) in optB88-vdW and 0.29 (25%) in RPBE. In rev-vdW-DF2, all of them were too strong. RPBE's error is mostly that of NH₃ and two alkanes, which it binds too weakly or not at all. In rev-vdW-DF2, 7 differences between them of over 0.2 eV (0.61 on average) were 25% off, and 100% had the right sign. So rev-vdW-DF2 missed our pass mark (0.2 eV and 25%, with differences under 50% off and 85% right in sign). Trends between faces are barely tested. No measured case had a halogen, a precursor or a large ligand, or was on Mo or a compound.", "A random 75 early fragments were searched again, about three times as hard and from another seed. In rev-vdW-DF2 that found a state over 0.1 eV lower (3% of a mean formation energy) in 6 of them, by at most 0.8 eV. The larger ones among them had had about 50 to 65 starts on PET-MAD, where later ones have 112."], "adsorption_energy_eV": {"reaction": "CH3CHNCH3(g) → CH3CHNCH3*", "rev-vdW-DF2": -2.23, "r²SCAN+rVV10": -2.52, "optB88-vdW": -2.23, "RPBE": -1.06, "range": "1.46 eV, 73% of their mean size (0.29 eV without RPBE)", "signs": "agree"}, "formation_energy_eV": {"reaction": "3 CH4(g) + NH3(g) → CH3CHNCH3* + 4 H2(g)", "rev-vdW-DF2": 1.23, "r²SCAN+rVV10": 1.39, "optB88-vdW": 1.18, "RPBE": 2.74, "range": "1.56 eV, 95% of their mean size (0.21 eV without RPBE)", "signs": "agree"}, "desorption": {"about": "Whole, by detailed balance with an ideal gas, assuming that every collision sticks with no barrier, on 15 sites a nm². It may react sooner. The adsorbate's atoms vibrate harmonically on a rigid slab, with imaginary modes and those under 50 cm⁻¹ raised to that, which understates the entropy of what is loosely bound.", "°C": [200, 300, 400], "rev-vdW-DF2_zero_point_change_on_adsorbing_eV": 0.07, "free_energy_of_adsorption_at_10_Pa_eV": {"rev-vdW-DF2": [-0.78, -0.49, -0.2], "r²SCAN+rVV10": [-1.07, -0.77, -0.49], "optB88-vdW": [-0.78, -0.49, -0.2], "RPBE": [0.39, 0.68, 0.97]}, "log10_rate_constant_per_s": {"rev-vdW-DF2": [-4.3, -0.3, 2.4], "r²SCAN+rVV10": [-7.3, -2.8, 0.3], "optB88-vdW": [-4.2, -0.3, 2.5], "RPBE": [8.2, 10.0, 11.2], "range": [15.5, 12.8, 10.9], "range_without_RPBE": [3.1, 2.5, 2.2]}}, "in_rev-vdW-DF2": {"bonded": "C to 1 Si; N to 2 Si", "bonds_to_the_slab_Å": {"C5–Si(s)": [1.96], "N7–Si(s)": [1.95, 2.0]}, "own_bonds_Å": {"C1–C5": 1.53, "C5–N7": 1.53, "N7–C8": 1.48}, "bader_charge_e": -1.36, "bader_charges_e": {"C1": 0.02, "C5": -0.33, "N7": -1.45, "C8": 0.29}, "work_function_eV": {"clean": 4.92, "with_it": 4.17}, "largest_move_of_a_slab_atom_Å": 0.24, "wavenumbers_cm-1": "113 132 155 186 197 266 313 348 387 508 594 744 941 986 1014 1061 1092 1112 1180 1286 1354 1385 1419 1423 1436 1447 2916 2930 2934 2996 3004 3008 3020", "poses_and_their_eV_above_it_on_the_structures_mesh": [["C to 1 Si; N to 2 Si", 0.0], ["C to 1 Si; N to 1 Si", 0.25], ["C to 1 Si; N to 1 Ni and 1 Si", 0.41]], "structure_Å": "C1 0.00 0.00 2.46; H2 -0.45 -0.34 3.41; H3 -0.74 0.63 1.94; H4 0.86 0.64 2.71; C5 0.48 -1.16 1.59; H6 1.16 -1.81 2.18; N7 -0.66 -2.06 1.11; C8 -1.40 -2.66 2.24; H9 -0.69 -3.19 2.91; H10 -1.94 -1.89 2.81; H11 -2.14 -3.38 1.86; Si(s) 1.45 -0.62 -0.03; Si(s) -1.68 -1.20 -0.30; Si(s) 0.08 -3.33 -0.24"}, "run_times": ["a search for a fragment's poses with the learned potential PET-MAD (101 atoms): 901 s on 16 vCPUs (Intel Xeon).", "relaxations with a learned potential, and not DFT (101 atoms): 21 s on one shared H100.", "rev-vdW-DF2 relaxation of a slab, 5 runs (90 to 101 atoms): 40 to 386 s each on 16 vCPUs (AMD EPYC, Intel Xeon).", "rev-vdW-DF2 single point on a slab, with a search for lower electronic states, 3 runs (90 to 101 atoms): 27 to 257 s each on 16 vCPUs (AMD EPYC).", "r²SCAN+rVV10 single point on a slab, with a search for lower electronic states, 2 runs (90 to 101 atoms): 126 to 133 s each on 16 vCPUs (AMD EPYC).", "optB88-vdW single point on a slab, with a search for lower electronic states, 2 runs (90 to 101 atoms): 44 to 49 s each on 16 vCPUs (AMD EPYC).", "RPBE single point on a slab, with a search for lower electronic states, 2 runs (90 to 101 atoms): 29 to 45 s each on 16 vCPUs (AMD EPYC).", "rev-vdW-DF2 force constants of an adsorbate by finite differences in the DFT code, 2 runs (101 atoms): 1,367 to 2,042 s each on 16 vCPUs (Intel Xeon)."]}